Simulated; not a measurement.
{"formula": "FrIrTeO6", "space_group": "Imma", "property": "altermagnetism and spin splitting", "method": {"name": "r²SCAN", "program": "dft", "known_error": "Its classing of a given order agreed with a second analysis for all 137 antiferromagnets in our tests, so it is as sure as the calculated order and structure."}, "notes": ["These values belong to the calculated collinear order, which may well not be the real one, and another order would have others.", "The values leave out spin–orbit coupling.", "The remaining notes are on the crystal's structure and ground state.", "Nearly all the compounds of Fr from which the hull is built are copies of like elements' compounds, so a missing competing phase is likelier than usual.", "The ground state's band edges weren't searched for again with spin–orbit coupling, so its gap with that may be too wide. The ground state's two gaps alone don't show whether spin–orbit coupling has inverted the bands.", "The magnetic orders were compared without spin–orbit coupling, which is strong on Ir, and can change which is lowest.", "r²SCAN can choose the wrong magnetic order, or give one to a crystal that really has none."], "caution": "The crystal's structure or ground state is in some doubt; see the notes after the results.", "structure": {"cell": {"a": 7.15, "b": 7.293, "c": 10.173}, "sites": [["Fr", "4e", 0, 0.25, 0.6234], ["Ir", "4c", 0.25, 0.25, 0.25], ["Te", "4a", 0, 0, 0], ["O", "4e", 0, 0.25, 0.3149], ["O", "4e", 0, 0.25, 0.9315], ["O", "16j", 0.1964, 0.0505, 0.1244]], "relaxed_in": "r²SCAN", "starting_structure": "a guess, made by putting other elements into another crystal's structure, with its cell estimated from like compounds, by learned potentials and a fit to DFT's volumes"}, "values": {"is_altermagnet": false, "largest_spin_moment_within_a_sphere_μB": 0.66, "best_other_order_less_best_altermagnet_meV_per_magnetic_atom": -2.2}, "ground_state": {"method": "r²SCAN", "program": "dft", "energy_above_hull_meV_per_atom": 0, "magnetic_order": "antiferromagnetic"}, "notes_on_the_results": {"notes": ["In the calculated order, spins are opposed in all of the Ir–Ir pairs at 3.58 Å. The real crystal's pattern can be another.", "It isn't an altermagnet, since a translation takes one spin's atoms to the other's, which makes the two spins' bands the same at every k-point. Of the orders that were searched, the best altermagnet lies 2.2 meV per Ir higher. That compares the best order of each sort on the structure and k-points of the search's rougher runs, and so leaves out what each gains by relaxing.", "The remaining notes are on the crystal's structure and ground state.", "Without a U, the gap in r²SCAN of a compound with moments on an open d shell can be several times too narrow.", "By the formula's charges, its Ir has four 5d electrons, and in an octahedron spin–orbit coupling usually leaves such an ion with no moment (J = 0). So the real crystal may well have no moments on Ir, and no order of them. In our tests K₂OsBr₆ and Ba₂YIrO₆ kept their moments even with the coupling, though both are really non-magnetic (Warzanowski et al., doi:10.1103/PhysRevB.108.125120, 2023; and Hammerath et al., arXiv:1707.06027, 2017)."]}}